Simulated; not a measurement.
{"formula": "C13H14O2", "space_group": "P2_1", "property": "orbital make-up of the electronic states", "method": {"name": "r²SCAN+rVV10, with Löwdin's projections of the states", "program": "our DFT code", "known_error": "In our tests on 61 crystals, our DFT code and VASP agreed within 0.05 eV on a centre and 1 point on a share nine times in ten, but another choice of orbitals often changes a share by 10 to 60% of itself, and typically moves a centre by 0.1 eV, or by 0.3 for an early metal's d and 0.7 for a metal's p."}, "notes": ["Our DFT code projects the states on free atoms' orbitals, made orthogonal by Löwdin's method, and our own script averages over energy, so counts and shares are approximate.", "A shell's centre is the mean energy of the middle 80% of its filled states, over all its element's atoms, and its marks are the means around their 10% and 90% points. Its count includes its share of the bonds, so a formally empty shell has one too.", "What a shell has below the lowest energy that is counted, as in the 2s bands of N, O and F, is left out, so its count can be short.", "Energies are from the valence-band top, and states are counted down to −12 eV. A shell may have gaps between its marks, so its centre is a mean and needn't be a level. Weight in a distant band can pull a mark far out, and the centre too.", "The shares of the highest filled and the lowest empty state are means over any states that are degenerate with them. Those within 0.3 eV can differ, since a flatter band nearby can outweigh that state.", "The rest of the states lies in shells that aren't named, such as most elements' outer s, or in no orbital, as between the atoms.", "The remaining notes are on the crystal's structure and ground state.", "In a crystal of molecules, the gap in r²SCAN+rVV10 was typically 35 to 45% narrower than by G₀W₀ in our tests."], "caution": "The crystal's structure or ground state is in some doubt; see the notes after the results.", "values": {"filled_shells": {"C 2p": {"electrons_per_atom": 2.8, "centre_eV": -4.66, "lower_mark_eV": -9.0, "upper_mark_eV": -1.3}, "H 1s": {"electrons_per_atom": 0.7, "centre_eV": -4.81, "lower_mark_eV": -9.2, "upper_mark_eV": -2.4}, "O 2p": {"electrons_per_atom": 4.4, "centre_eV": -4.08, "lower_mark_eV": -8.4, "upper_mark_eV": -0.9}}, "shares_within_0.3_eV_of_the_valence_band_top_percent": {"C 2p": 77, "O 2p": 19, "H 1s": 3, "the rest": 1}, "shares_within_0.3_eV_of_the_conduction_band_bottom_percent": {"C 2p": 80, "O 2p": 13, "H 1s": 3, "the rest": 4}, "shares_of_the_highest_filled_state_percent": {"C 2p": 80, "O 2p": 15, "H 1s": 4, "the rest": 1}, "shares_of_the_lowest_empty_state_percent": {"C 2p": 81, "O 2p": 13, "H 1s": 3, "the rest": 3}}, "structure": {"cell": {"a": 6.063, "b": 11.399, "c": 7.555, "beta": 106.97}, "sites": [["C", "2a", 0.035, 0, 0.3541], ["C", "2a", 0.1105, 0.3487, 0.4687], ["C", "2a", 0.1231, 0.7049, 0.1341], ["C", "2a", 0.1529, 0.4159, 0.6387], ["C", "2a", 0.1685, 0.6489, 0.3053], ["C", "2a", 0.2758, 0.7862, 0.1016], ["C", "2a", 0.3512, 0.4002, 0.7811], ["C", "2a", 0.3708, 0.6732, 0.4426], ["C", "2a", 0.3905, 0.0477, 0.0007], ["C", "2a", 0.391, 0.4721, 0.9559], ["C", "2a", 0.3781, 0.3977, 0.1218], ["C", "2a", 0.4813, 0.8147, 0.2393], ["C", "2a", 0.4753, 0.2541, 0.5922], ["H", "2a", -0.0328, 0.685, 0.0249], ["H", "2a", 0.0245, 0.5911, 0.6609], ["H", "2a", 0.1001, 0.9804, 0.2369], ["H", "2a", 0.0476, 0.5852, 0.3294], ["H", "2a", 0.1783, 0.9929, 0.4803], ["H", "2a", 0.2349, 0.8261, 0.9664], ["H", "2a", 0.2317, -0.0031, 0.9564], ["H", "2a", 0.2061, 0.3606, 0.0982], ["H", "2a", 0.2487, 0.5343, 0.9307], ["H", "2a", 0.3916, 0.1079, 0.8884], ["H", "2a", 0.3866, 0.1008, 0.1203], ["H", "2a", 0.4134, 0.6304, 0.5764], ["H", "2a", 0.4125, 0.4538, 0.2441], ["H", "2a", 0.4965, 0.8267, 0.8461], ["O", "2a", 0.0603, 0.8553, 0.6643], ["O", "2a", 0.2771, 0.271, 0.4533]], "relaxed_in": "r²SCAN+rVV10", "starting_structure": "a measured one from the Crystallography Open Database"}, "ground_state": {"method": "r²SCAN+rVV10", "program": "our DFT code", "energy_above_hull_meV_per_atom": 146, "magnetic_order": "none"}, "notes_on_the_results": {"notes": ["The remaining notes are on the crystal's structure and ground state.", "Its volume ends 9% smaller and its cell's a ends 6% shorter than in the measured structure from which it began. The calculation leaves out thermal and zero-point expansion."]}, "run_times": {"this_property": ["Our DFT code, r²SCAN+rVV10 single point with density of states (58 atoms, 60 k-points, 400-point k-mesh for the density of states): 2.4 min on 16 vCPUs (AMD EPYC)."]}}